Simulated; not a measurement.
{"formula": "CsRe3O6F10", "space_group": "P-1", "property": "band gap", "method": {"name": "HSE06, without phonons or spin–orbit coupling, but for the values that name the coupling", "program": "dft"}, "notes": ["The change that spin–orbit coupling makes to the gap is from HSE06 made self-consistent with it.", "HSE06's band edges weren't searched for again with the coupling, so its gap with that may really be narrower.", "Coordinates of k are in the reciprocal axes of the conventional cell."], "caution": "The crystal's structure or ground state is in some doubt; see the notes after the results.", "values": {"band_gap_eV": 4.98, "gap_type": "direct", "valence_top_at": "zone-boundary point k = (0, 0.5, −0.5)", "conduction_bottom_at": "zone-boundary point k = (0, 0.5, −0.5)", "least_direct_gap_eV": 4.98, "band_gap_with_spin_orbit_eV": 4.87, "gap_type_with_spin_orbit": "indirect, but nearly direct", "least_direct_gap_with_spin_orbit_eV": 4.88}, "structure": {"cell": {"a": 7.232, "b": 9.898, "c": 10.39, "alpha": 114.92, "beta": 90.87, "gamma": 93.17}, "sites": [["Cs", "2i", 0.1884, 0.2106, 0.1201], ["Re", "2i", 0.2389, 0.4777, 0.6703], ["Re", "2i", 0.2605, 0.7216, 0.1175], ["Re", "2i", 0.2821, 0.8699, 0.6384], ["O", "2i", 0.2255, 0.4113, 0.4924], ["O", "2i", 0.2664, 0.8322, 0.2919], ["O", "2i", 0.2955, 0.3294, 0.6969], ["O", "2i", 0.3133, 0.5544, 0.1108], ["O", "2i", 0.355, 0.0186, 0.6111], ["O", "2i", 0.3843, 0.7276, 0.5108], ["F", "2i", -0.006, 0.3265, 0.9093], ["F", "2i", 0.013, 0.5348, 0.3023], ["F", "2i", 0.0517, 0.8301, 0.5449], ["F", "2i", 0.1358, 0.9668, 0.8023], ["F", "2i", 0.1693, 0.6865, 0.6914], ["F", "2i", 0.1957, 0.8701, 0.0525], ["F", "2i", 0.239, 0.6017, 0.8871], ["F", "2i", 0.4582, 0.8912, 0.7804], ["F", "2i", 0.4739, 0.5722, 0.6994], ["F", "2i", 0.5023, 0.2284, 0.9226]], "relaxed_in": "r²SCAN", "starting_structure": "a measured one from the Crystallography Open Database"}, "ground_state": {"method": "r²SCAN", "program": "dft", "energy_above_hull_meV_per_atom": 0, "band_gap_eV": 3.73, "band_gap_with_spin_orbit_eV": 3.62, "magnetic_order": "none"}, "notes_on_the_results": {"notes": ["The conduction bands are as low at the zone-boundary point k = (0.5, 0, 0), to within 0.01 eV.", "The remaining notes are on the crystal's structure and ground state.", "The ground state's band edges weren't searched for again with spin–orbit coupling, so its gap with that may be too wide."], "on_the_method": {"known_error": "In our tests on 35 oxides of early transition metals to which it gave over 4 eV, HSE06's gap was always wider than the measured one, mostly an edge of absorption, by 1.0 eV on average."}}, "run_times": {"this_property": ["HSE06 single point with band energies, 2 runs (40 atoms): 24 s (8 k-points, bands at 1 k-point) and 42 s (12 k-points, bands at 7 k-points) on 32 vCPUs (AMD EPYC).", "HSE06+SOC single point with band energies (40 atoms, 8 k-points, bands at 1 k-point): 2.4 min on 32 vCPUs (AMD EPYC).", "Together these used 1.8 vCPU-hours."]}}